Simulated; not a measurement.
{"formula": "Fr2V3O8", "space_group": "P4bm", "property": "band gap", "method": {"name": "HSE06, without phonons or spin–orbit coupling, but for the values that name the coupling", "program": "dft", "known_error": "In our tests on seven magnetic oxides of Ti or V, HSE06's gap was 0.9 to 2.2 eV wider than the measured one."}, "notes": ["Excitations within a partly filled d shell can absorb light far below this gap.", "That is with the moments along c, and is only an estimate, since a magnet's band edges may be other states in the two methods.", "The remaining notes are on the crystal's structure and ground state.", "Nearly all the compounds of Fr from which the hull is built are copies of like elements' compounds, so a missing competing phase is likelier than usual.", "r²SCAN+U can choose the wrong magnetic order, or give one to a crystal that really has none.", "A U can give moments to a compound with one d electron that really has none, as it does the metal SrVO₃, and VO₂, whose ions really pair."], "caution": "The crystal's structure or ground state is in some doubt; see the notes after the results.", "structure": {"cell": {"a": 8.926, "c": 6.294}, "sites": [["Fr", "4c", 0.1719, 0.6719, 0], ["V", "2a", 0, 0, 0.477], ["V", "4c", 0.3668, 0.8668, 0.4783], ["O", "2a", 0, 0, 0.7317], ["O", "2b", 0.5, 0, 0.3743], ["O", "4c", 0.3713, 0.8713, 0.7372], ["O", "8d", 0.0837, 0.1932, 0.3836]], "relaxed_in": "r²SCAN+U (U = 1 eV on V)", "starting_structure": "a guess, made by putting other elements into another crystal's structure, with its cell estimated from like compounds, by learned potentials and a fit to DFT's volumes"}, "values": {"band_gap_eV": 3.09, "gap_type": "direct", "valence_top_at": "Γ", "conduction_bottom_at": "Γ", "least_direct_gap_eV": 3.09, "band_gap_with_spin_orbit_eV": 3.09, "sizes_of_the_largest_moments_within_atomic_spheres_μB": {"V": 0.68}}, "ground_state": {"method": "r²SCAN+U", "program": "dft", "energy_above_hull_meV_per_atom": 0, "band_gap_eV": 1.77, "band_gap_with_spin_orbit_eV": 1.77, "magnetic_order": "ferromagnetic", "kind_of_order_is_decided_in_this_method": false}, "notes_on_the_results": {"notes": ["Both edges belong to the majority spin.", "Spin–orbit coupling doesn't change the gap in r²SCAN+U on this structure, and so is taken not to change HSE06's.", "The remaining notes are on the crystal's structure and ground state.", "The magnetic order is undecided, since the lowest states are too close to rank with confidence."]}, "run_times": {"this_property": ["HSE06 single point (26 atoms, 8 k-points, spin-polarised): 37 s on 32 vCPUs (Intel Xeon)."]}}